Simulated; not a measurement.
{"material": "amorphous Y₀.₉Nb₀.₁O₁.₆ on monolayer WSe₂", "family": "amorphous insulators on monolayer channels", "design": {"channel": "WSe2", "host": "Y", "guest": "Nb", "share": 0.1, "nitrogen": 0}, "what": "one periodic stack of amorphous Y₀.₉Nb₀.₁O₁.₆ and monolayer WSe₂, with two interfaces", "formula": "Nb4W12Y40H8O74Se24", "method": "A stack is periodic, with one perfect trigonal prismatic sheet of 12 formula units between the two faces of a film of the insulator. The film was melted and quenched alone by the learned potential PET-MAD, with every mass set to 25 u, and four hydrogens on each face, which extra anions balance (two H₂O in an oxide). Restraints kept it within 21 Å, the anions apart, and each hydrogen on an anion near its face. That potential, with D3's dispersion, laid the sheet on the film and set the stack's height. Then r²SCAN+rVV10 relaxed its atoms for up to about eight steps at Γ, and r²SCAN at one other k-point lined up the sheet and the film's middle by the potentials at their atoms. The insulator's edges are medians over 6 cells of the glass alone, which PET-MAD quenched and r²SCAN relaxed. They are from PBE0 with 1/ε∞ of exact exchange, in one snapshot of PET-MAD's zero-point and 300 K vibrations. The sheet is cut from the 2H crystal, as r²SCAN+rVV10 relaxes that. Its edges are the free sheet's in HSE06, each moved as spin–orbit coupling moves r²SCAN's. The code is our DFT code, but for the crystal, the spin–orbit shifts and the glass's ε∞, which are VASP's.", "check_against_measurements": {"summary": "This method failed its check, against 20 barriers for holes by photoemission on MoS₂ and WS₂ of one or more layers. A change of insulator was 1.31 eV off (root mean square), where 0.5 was allowed and predicting no change gives 1.28. The values were 1.0 eV off, and the worst, one each of TiO₂ and ZnO, 2.5 eV. Three changes of channel on silica were 0.95 eV off, against 0.57. Six conduction edges by internal photoemission were from 0.4 eV too low to 1.4 eV too high. These figures are from before hydrogen was tethered to the anions in the melt. The channel's gap, which the barrier for electrons subtracts, is unchecked, as are the density, the permittivity and the bonds.", "properties": {}}, "caveats": ["The barriers rest on the dipoles of the film's faces, which the potential and the assumed amount of hydrogen set, and the standard errors leave that out. The potential feels no long-range field, and nothing keeps a film unpolarised. So a stack's barriers are for the film's middle, between faces whose own can differ by 2 eV. An insulator that is grown on a sheet may meet it quite differently, and its screening of the sheet's gap isn't included.", "A stack has a gap if r²SCAN gives it over 0.3 eV at its one k-point. The others are averaged in, and the mean is unsound if they are the majority.", "By our own rule, a cell is partly crystallised if its cations' strongest Bragg peak is over half a perfect crystal's. Glassy ones have 0.15 to 0.4 of it, and some lie between.", "The hybrid's gaps of these glasses can miss those of real films by about 2 eV either way. Silica's is 9.9 eV against a measured 8.9 (Afanas'ev and Stesmans, 2000).", "The quick quench leaves defects in some films, such as molecules of water, or silicon with under four anions."], "this_stack": {"electron_barrier_ev": 2.223, "hole_barrier_ev": 1.711, "r2scan_gap_at_one_k_point_ev": 1.972}, "mean_of_all_stacks": {"electron_barrier_ev": 2.531, "hole_barrier_ev": 1.403, "percent_with_a_gap": 100.0}, "partly_crystallised": false, "strongest_bragg_peak_of_the_cations": 0.35, "closest_pair_across_without_hydrogen": {"atoms": "Se–O", "angstrom": 3.01}, "hydrogens_on_no_anion": 0, "oxygens_with_two_or_more_hydrogens": 0, "quench_ps": 15.0, "structure_from_learned_potential": {"lattice_angstrom": [[11.424, 0.0, 0.0], [-5.712, 9.894, 0.0], [0.0, 0.0, 24.311]], "sites_fractional": [["W", 0.1466, 0.6594, 0.063], ["Se", 0.813, 0.3256, 0.9947], ["Se", 0.8135, 0.3272, 0.1323], ["W", 0.3131, 0.993, 0.0629], ["Se", 0.9811, 0.6587, 0.994], ["Se", 0.9808, 0.6599, 0.1315], ["W", 0.1472, 0.1591, 0.0622], ["Se", 0.8152, 0.8257, 0.9946], ["Se", 0.8135, 0.8239, 0.13], ["W", 0.3135, 0.4919, 0.0623], ["Se", 0.9797, 0.1596, 0.9941], ["Se", 0.9817, 0.1605, 0.1309], ["W", 0.4791, 0.8254, 0.0631], ["Se", 0.1447, 0.4914, 0.995], ["Se", 0.1476, 0.4927, 0.1313], ["W", 0.4816, 0.327, 0.0622], ["Se", 0.1479, 0.9928, 0.9937], ["Se", 0.1458, 0.9925, 0.1306], ["W", 0.6472, 0.6585, 0.0622], ["Se", 0.3141, 0.3258, 0.9936], ["Se", 0.315, 0.3259, 0.1302], ["W", 0.8148, 0.9932, 0.0629], ["Se", 0.4817, 0.661, 0.9942], ["Se", 0.4795, 0.6576, 0.1307], ["W", 0.6472, 0.1617, 0.0638], ["Se", 0.3134, 0.8258, 0.9946], ["Se", 0.3133, 0.8268, 0.1311], ["W", 0.8141, 0.493, 0.0629], ["Se", 0.4808, 0.1592, 0.9944], ["Se", 0.4791, 0.1605, 0.1315], ["W", 0.9818, 0.8257, 0.0623], ["Se", 0.6482, 0.4928, 0.9936], ["Se", 0.6469, 0.4935, 0.1308], ["W", 0.9787, 0.3257, 0.0633], ["Se", 0.6453, 0.9944, 0.9962], ["Se", 0.6476, 0.9923, 0.1307], ["O", 0.0066, 0.8987, 0.56], ["Y", 0.1268, 0.2462, 0.7329], ["O", 0.0158, 0.2283, 0.325], ["Y", 0.6857, 0.9181, 0.4063], ["O", 0.2709, 0.6862, 0.4506], ["Y", 0.4858, 0.5848, 0.6178], ["O", 0.1689, 0.6618, 0.7797], ["O", 0.8212, 0.5052, 0.3943], ["O", 0.3461, 0.2656, 0.3212], ["O", 0.2687, 0.4539, 0.7643], ["Y", 0.1419, 0.8585, 0.2967], ["O", 0.1146, 0.7686, 0.3815], ["O", 0.5213, 0.0383, 0.4653], ["Y", 0.1276, 0.4565, 0.8245], ["O", 0.7237, 0.9524, 0.3092], ["Y", 0.0349, 0.5878, 0.4271], ["Y", 0.7622, 0.3801, 0.7858], ["Y", 0.8504, 0.0732, 0.8161], ["Y", 0.7881, 0.8108, 0.5316], ["O", 0.9067, 0.3842, 0.2786], ["O", 0.7978, 0.147, 0.4067], ["O", 0.586, 0.6397, 0.711], ["O", 0.1742, 0.7463, 0.6708], ["Y", 0.0191, 0.8845, 0.4227], ["O", 0.049, 0.6035, 0.5178], ["O", 0.4388, 0.2267, 0.4588], ["Y", 0.8987, 0.9471, 0.6513], ["Y", 0.0529, 0.7535, 0.7366], ["Y", 0.6483, 0.2697, 0.4348], ["Y", 0.4355, 0.4121, 0.4897], ["Y", 0.4569, 0.1638, 0.2811], ["Y", 0.0469, 0.7392, 0.5884], ["O", 0.5866, 0.693, 0.2542], ["O", 0.664, 0.27, 0.7007], ["Y", 0.138, 0.1507, 0.2745], ["O", 0.6492, 0.2535, 0.341], ["Nb", 0.3229, 0.2519, 0.6381], ["O", 0.4823, 0.8164, 0.3723], ["O", 0.4211, 0.8813, 0.8537], ["O", 0.6779, 0.8665, 0.7846], ["O", 0.4224, 0.7262, 0.6557], ["O", 0.9293, 0.4481, 0.8514], ["O", 0.8093, 0.2326, 0.6131], ["O", 0.423, 0.7192, 0.7737], ["O", 0.8615, 0.0175, 0.5743], ["Y", 0.2701, 0.6575, 0.5375], ["Y", 0.6471, 0.2853, 0.6092], ["Y", 0.2761, 0.1557, 0.398], ["Y", 0.1993, 0.5539, 0.6871], ["O", 0.3028, 0.4076, 0.6554], ["Y", 0.4518, 0.4654, 0.2753], ["O", 0.9198, 0.6976, 0.2798], ["O", 0.554, 0.3333, 0.7933], ["O", 0.6541, 0.5627, 0.3387], ["O", 0.3097, 0.2299, 0.558], ["Y", 0.347, 0.577, 0.4028], ["O", 0.5662, 0.0375, 0.258], ["O", 0.5533, 0.5795, 0.8435], ["O", 0.3051, 0.5888, 0.8773], ["Y", 0.8085, 0.1823, 0.6975], ["O", 0.5325, 0.4083, 0.629], ["O", 0.9481, 0.7891, 0.6704], ["Y", 0.4798, 0.7911, 0.284], ["Y", 0.3483, 0.8908, 0.4108], ["Y", 0.3938, 0.911, 0.641], ["O", 0.5809, 0.377, 0.2507], ["O", 0.33, 0.2491, 0.7262], ["O", 0.7343, 0.9293, 0.8861], ["Y", 0.5304, 0.7601, 0.8576], ["Y", 0.7839, 0.7729, 0.2951], ["Y", 0.7567, 0.5878, 0.667], ["O", 0.6899, 0.9442, 0.6747], ["O", 0.39, 0.1232, 0.65], ["O", 0.0191, 0.3631, 0.7154], ["O", 0.4705, 0.9469, 0.7305], ["O", 0.0902, 0.9976, 0.3448], ["Nb", 0.3372, 0.8342, 0.7878], ["O", 0.146, 0.5213, 0.603], ["O", 0.2292, 0.3601, 0.2437], ["Y", 0.9495, 0.4044, 0.5614], ["O", 0.2741, 0.3558, 0.4305], ["O", 0.798, 0.8068, 0.3865], ["O", 0.3488, 0.0186, 0.3474], ["O", 0.5484, 0.6065, 0.434], ["O", 0.2734, 0.8462, 0.5658], ["O", 0.2505, 0.7323, 0.2651], ["Nb", 0.5748, 0.8027, 0.7207], ["O", 0.9216, 0.9786, 0.2469], ["O", 0.2509, 0.9381, 0.7731], ["O", 0.2459, 0.0421, 0.2447], ["O", 0.0597, 0.0851, 0.4526], ["O", 0.8522, 0.5751, 0.7448], ["Y", 0.452, 0.1524, 0.7405], ["Y", 0.378, 0.0598, 0.5207], ["O", 0.1268, 0.1391, 0.6429], ["O", 0.6796, 0.8963, 0.4929], ["Y", 0.7883, 0.1833, 0.3157], ["O", 0.2278, 0.9669, 0.4587], ["O", 0.5404, 0.064, 0.5834], ["Y", 0.4596, 0.4579, 0.7672], ["O", 0.9973, 0.2677, 0.5113], ["O", 0.7397, 0.2898, 0.5173], ["Y", 0.7185, 0.0856, 0.5343], ["O", 0.9229, 0.0696, 0.7283], ["O", 0.71, 0.7189, 0.6101], ["O", 0.4059, 0.5661, 0.538], ["O", 0.107, 0.4646, 0.3868], ["O", 0.8491, 0.5183, 0.6093], ["O", 0.3492, 0.5727, 0.3158], ["O", 0.7649, 0.1873, 0.7872], ["O", 0.6409, 0.4589, 0.4693], ["Y", 0.0702, 0.1278, 0.5413], ["Y", 0.0296, 0.2531, 0.4192], ["Y", 0.1223, 0.4405, 0.2926], ["O", 0.8573, 0.7122, 0.4695], ["Y", 0.7737, 0.4692, 0.2991], ["O", 0.0563, 0.2393, 0.8215], ["Nb", 0.7117, 0.5995, 0.4164], ["H", 0.7964, 0.9799, 0.2811], ["H", 0.2373, 0.7317, 0.2258], ["H", 0.5923, 0.0439, 0.2199], ["H", 0.9022, 0.9659, 0.2081], ["H", 0.5791, 0.5349, 0.8704], ["H", 0.2844, 0.5819, 0.916], ["H", 0.7599, 0.9503, 0.9241], ["H", 0.9263, 0.4866, 0.8863]]}, "structure_after_r2scan": {"lattice_angstrom": [[11.424, 0.0, 0.0], [-5.712, 9.894, 0.0], [0.0, 0.0, 24.311]], "sites_fractional": [["W", 0.1022, 0.6157, 0.0615], ["Se", 0.7687, 0.2834, 0.9929], ["Se", 0.7696, 0.2845, 0.1311], ["W", 0.2698, 0.952, 0.0617], ["Se", 0.9363, 0.6163, 0.9928], ["Se", 0.9364, 0.6167, 0.1307], ["W", 0.1044, 0.1168, 0.0614], ["Se", 0.7701, 0.782, 0.9935], ["Se", 0.7709, 0.7833, 0.1306], ["W", 0.2693, 0.4493, 0.0614], ["Se", 0.9377, 0.1189, 0.9934], ["Se", 0.9373, 0.1192, 0.1295], ["W", 0.4354, 0.7821, 0.0622], ["Se", 0.1028, 0.4497, 0.9926], ["Se", 0.1038, 0.4504, 0.1307], ["W", 0.4369, 0.2841, 0.0614], ["Se", 0.1035, 0.9504, 0.9924], ["Se", 0.1033, 0.9501, 0.1307], ["W", 0.6036, 0.6169, 0.0622], ["Se", 0.2704, 0.2834, 0.9923], ["Se", 0.2705, 0.2832, 0.1302], ["W", 0.7701, 0.9498, 0.0616], ["Se", 0.4384, 0.6171, 0.9935], ["Se", 0.435, 0.6146, 0.1309], ["W", 0.6028, 0.1179, 0.0622], ["Se", 0.2693, 0.784, 0.9935], ["Se", 0.2685, 0.7839, 0.1297], ["W", 0.7695, 0.4502, 0.0617], ["Se", 0.437, 0.1176, 0.9928], ["Se", 0.4363, 0.118, 0.1309], ["W", 0.9376, 0.7837, 0.0615], ["Se", 0.6035, 0.4509, 0.9928], ["Se", 0.6033, 0.4507, 0.1306], ["W", 0.936, 0.2854, 0.0616], ["Se", 0.6006, 0.9499, 0.9942], ["Se", 0.6033, 0.9491, 0.1302], ["O", 0.0206, 0.9135, 0.5628], ["Y", 0.1388, 0.2578, 0.7346], ["O", 0.0285, 0.2377, 0.3251], ["Y", 0.6994, 0.9293, 0.4069], ["O", 0.2826, 0.6967, 0.4516], ["Y", 0.4998, 0.5979, 0.618], ["O", 0.1793, 0.6735, 0.7799], ["O", 0.8339, 0.5162, 0.3952], ["O", 0.3587, 0.2751, 0.3209], ["O", 0.28, 0.4646, 0.767], ["Y", 0.1547, 0.8695, 0.2974], ["O", 0.128, 0.7795, 0.3825], ["O", 0.5331, 0.0497, 0.4656], ["Y", 0.1386, 0.4666, 0.8262], ["O", 0.7374, 0.9621, 0.3102], ["Y", 0.0481, 0.5978, 0.4279], ["Y", 0.7755, 0.3926, 0.7849], ["Y", 0.8612, 0.0837, 0.8164], ["Y", 0.805, 0.8265, 0.5315], ["O", 0.9198, 0.395, 0.2799], ["O", 0.8096, 0.1586, 0.4068], ["O", 0.6002, 0.6563, 0.7098], ["O", 0.187, 0.7584, 0.6711], ["Y", 0.0323, 0.8952, 0.4226], ["O", 0.0621, 0.6155, 0.5187], ["O", 0.4529, 0.2393, 0.4591], ["Y", 0.9159, 0.9611, 0.6508], ["Y", 0.0656, 0.7671, 0.7368], ["Y", 0.6618, 0.2813, 0.4354], ["Y", 0.4485, 0.4233, 0.4905], ["Y", 0.4696, 0.174, 0.2815], ["Y", 0.0588, 0.7506, 0.5889], ["O", 0.5974, 0.7024, 0.2541], ["O", 0.6773, 0.2807, 0.701], ["Y", 0.1511, 0.1607, 0.2749], ["O", 0.6621, 0.2651, 0.3414], ["Nb", 0.3363, 0.2644, 0.6398], ["O", 0.4952, 0.8266, 0.3735], ["O", 0.4306, 0.8903, 0.8533], ["O", 0.6868, 0.8789, 0.7839], ["O", 0.4363, 0.7405, 0.6544], ["O", 0.9422, 0.4635, 0.8508], ["O", 0.823, 0.2446, 0.6134], ["O", 0.4323, 0.7288, 0.7716], ["O", 0.8762, 0.0321, 0.5744], ["Y", 0.2824, 0.6694, 0.5386], ["Y", 0.6612, 0.2984, 0.6093], ["Y", 0.2905, 0.1671, 0.3982], ["Y", 0.2129, 0.5664, 0.6882], ["O", 0.3208, 0.4235, 0.659], ["Y", 0.464, 0.4756, 0.2765], ["O", 0.9329, 0.7082, 0.2822], ["O", 0.5686, 0.3489, 0.7914], ["O", 0.6656, 0.5722, 0.3395], ["O", 0.3239, 0.2431, 0.5595], ["Y", 0.3588, 0.587, 0.4041], ["O", 0.5802, 0.0495, 0.2588], ["O", 0.5505, 0.5832, 0.8432], ["O", 0.3102, 0.6115, 0.8806], ["Y", 0.8231, 0.195, 0.6977], ["O", 0.5458, 0.4199, 0.6315], ["O", 0.9607, 0.8003, 0.6702], ["Y", 0.4919, 0.8009, 0.2855], ["Y", 0.3604, 0.9012, 0.4115], ["Y", 0.4044, 0.9248, 0.6409], ["O", 0.5941, 0.3874, 0.2511], ["O", 0.3403, 0.2584, 0.7273], ["O", 0.7445, 0.9354, 0.8857], ["Y", 0.5401, 0.7698, 0.8557], ["Y", 0.7946, 0.7814, 0.2957], ["Y", 0.7694, 0.6005, 0.6672], ["O", 0.7054, 0.9594, 0.6737], ["O", 0.4012, 0.1343, 0.6513], ["O", 0.0327, 0.3748, 0.7165], ["O", 0.485, 0.9571, 0.7298], ["O", 0.1055, 0.0107, 0.3456], ["Nb", 0.3488, 0.8441, 0.7869], ["O", 0.1592, 0.5335, 0.6042], ["O", 0.2435, 0.3714, 0.2438], ["Y", 0.9629, 0.4164, 0.562], ["O", 0.2857, 0.3638, 0.4312], ["O", 0.81, 0.8157, 0.387], ["O", 0.3615, 0.0291, 0.3477], ["O", 0.5606, 0.6158, 0.4345], ["O", 0.2849, 0.8587, 0.5657], ["O", 0.2663, 0.7467, 0.2671], ["Nb", 0.5866, 0.8191, 0.7189], ["O", 0.9365, 0.983, 0.2474], ["O", 0.2662, 0.9513, 0.7714], ["O", 0.2572, 0.0518, 0.244], ["O", 0.0642, 0.0914, 0.4541], ["O", 0.8655, 0.5883, 0.7448], ["Y", 0.4656, 0.1642, 0.7415], ["Y", 0.3913, 0.0724, 0.5207], ["O", 0.1402, 0.1545, 0.6435], ["O", 0.6947, 0.9098, 0.493], ["Y", 0.7999, 0.1937, 0.3161], ["O", 0.241, 0.9811, 0.4586], ["O", 0.5528, 0.0769, 0.5839], ["Y", 0.4712, 0.4704, 0.7636], ["O", 0.0115, 0.2818, 0.5112], ["O", 0.7524, 0.3017, 0.5181], ["Y", 0.7315, 0.0979, 0.5351], ["O", 0.9356, 0.0801, 0.7293], ["O", 0.7236, 0.7292, 0.6085], ["O", 0.4162, 0.5756, 0.5384], ["O", 0.12, 0.4745, 0.3875], ["O", 0.8609, 0.5284, 0.61], ["O", 0.3621, 0.5828, 0.3171], ["O", 0.778, 0.1997, 0.7877], ["O", 0.6549, 0.4712, 0.4707], ["Y", 0.0846, 0.143, 0.5416], ["Y", 0.0411, 0.2623, 0.4195], ["Y", 0.1349, 0.4496, 0.2937], ["O", 0.8712, 0.7242, 0.4705], ["Y", 0.7865, 0.4793, 0.3004], ["O", 0.0664, 0.2499, 0.8227], ["Nb", 0.7251, 0.6103, 0.4171], ["H", 0.81, 0.9907, 0.2823], ["H", 0.2522, 0.7472, 0.2279], ["H", 0.6035, 0.0538, 0.2204], ["H", 0.9205, 0.9667, 0.2085], ["H", 0.5756, 0.5358, 0.8691], ["H", 0.2831, 0.6606, 0.905], ["H", 0.7728, 0.9566, 0.9234], ["H", 0.9533, 0.5312, 0.8772]]}, "definitions": "The barrier for holes is the channel's valence edge less the insulator's, and that for electrons is the insulator's conduction edge less the channel's. By our own rule, the glass's valence edge passes over one filled level for every 20 anions, which in oxides usually puts it 0.2 to 0.7 eV under the highest, and with nitrogen can put it further. Its conduction edge passes over up to as many empty levels that are spread over fewer than ten atoms.", "run_times": ["r²SCAN and HSE06 on the channel in our DFT code, 2 runs (3 to 12 atoms): 24 to 45 s each on 16 vCPUs (AMD EPYC, Intel Xeon).", "melt, quench and vibrations of the glass with PET-MAD, 6 runs (99 atoms): 1,892 to 1,961 s each on 4 vCPUs (AMD EPYC).", "r²SCAN relaxation of the glass in our DFT code, 6 runs (99 atoms): 139 to 394 s each on 16 vCPUs (AMD EPYC).", "levels of the glass in our DFT code, once with HSE06 and twice with dielectric-dependent PBE0, 6 runs (99 atoms): 186 to 513 s each on 16 vCPUs (AMD EPYC).", "melt and quench of the film with PET-MAD, 16 runs (126 atoms): 1,921 to 4,593 s each on 4 vCPUs (AMD EPYC).", "relaxation of the sheet on the film with PET-MAD and D3, 16 runs (162 atoms): 393 to 769 s each on 4 vCPUs (AMD EPYC, Intel Xeon).", "r²SCAN+rVV10 relaxation of the stack in our DFT code, 15 runs (162 atoms): 89 to 144 s each on 16 vCPUs (AMD EPYC, Intel Xeon).", "r²SCAN+rVV10 relaxation of the stack in our DFT code, with no result as it stopped with an error, 2 runs: 157 to 203 s each on 16 vCPUs (AMD EPYC)."]}